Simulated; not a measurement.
{"formula": "YSi2", "space_group": "P6/mmm", "property": "relaxed structure and ground state", "method": {"name": "LAK", "program": "VASP 6.6.1", "in_general": "The crystal is relaxed with density functional theory in VASP, a plane-wave PAW code, using LAK, a meta-GGA functional, with spin. DFT starts from a learned potential's guess (PET-MAD or PET-OMat) where that lies near the starting structure, and from the starting structure too where the guess goes far. A few collinear magnetic orders are tried wherever a moment survives, and the relaxation keeps the starting symmetry unless such an order lowers it. All this is at 0 K, for perfectly ordered crystals, without zero-point energy, spin–orbit coupling, a Hubbard U or long-range dispersion forces. VASP gives the energies, forces and stresses, and our own optimiser moves the atoms and the cell, with the stress corrected for the finite cutoff.", "caveats": ["The real crystal lacks some of its Si. This is the ideal structure, with none missing."]}, "values": {"volume_Å3_per_atom": 19.19, "density_g_per_cm3": 4.19, "formation_energy_eV_per_atom": -0.421, "band_gap_eV": 0.0, "magnetic_order": "none"}, "structure": {"cell": {"a": 4.046, "c": 4.061}, "sites": [["Y", "1a", 0, 0, 0], ["Si", "2d", "1/3", "2/3", 0.5]], "relaxed_in": "LAK", "starting_structure": "a calculated one from the Materials Project", "before_relaxation": {"space_group": "P6/mmm", "cell": {"a": 4.075, "c": 3.99}, "sites": [["Y", "1a", 0, 0, 0], ["Si", "2d", "1/3", "2/3", 0.5]]}}, "notes_on_the_results": {"notes": ["Relaxed YSi₂: space group P6/mmm, 3 atoms in the primitive cell, 19.19 Å³ per atom, 4.19 g/cm³", "Neighbours: Y has 12 Si at 3.09 Å. Si has 3 Si at 2.34 Å and 6 Y at 3.09 Å.", "Formation energy: −0.421 eV per atom, from hcp Y (space group P6_3/mmc, ferromagnetic in LAK, unlike the real metal) and Si (space group Fd-3m).", "Magnetism: no moments. No lower state came from starting with parallel spins.", "Band gap (LAK): none, so it is a metal. The density of states at the Fermi level, averaged over about 0.1 eV, is 0.56 per eV per atom."]}, "run_times": {"this_calculation": ["VASP, LAK single point, 3 runs (3 atoms, light settings): from 35 s (8×8×8 k-mesh) to 72 s (8×8×8 k-mesh, spin-polarised) on 4 vCPUs (AMD EPYC), summing to 2.5 min.", "The learned potential PET-OMat, finite-difference Hessian to precondition DFT's relaxation, 2 runs (3 atoms): 7 s each on 4 vCPUs (Intel Xeon).", "VASP, LAK relaxation, 2 runs (3 atoms): 3.0 min (8×8×8 k-mesh, 5 steps) and 3.6 min (13×13×13 k-mesh, 3 steps) on 4 vCPUs (AMD EPYC).", "VASP, LAK single point with band energies (3 atoms, 10×10×10 k-mesh, bands at 171 k-points): 2.2 min on 4 vCPUs (AMD EPYC).", "Together these used 46 vCPU-minutes."]}}